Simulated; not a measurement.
{"formula": "BaLa2MnSe5", "space_group": "I4/mcm", "property": "magnetocrystalline anisotropy and orbital moments", "method": {"name": "r²SCAN with spin–orbit coupling, in the projected form, by second variation", "program": "dft", "known_error": "On insulators with first-row d³ or high-spin d⁵ ions in our tests, it missed the measured anisotropy by up to 0.35 meV per magnetic atom. On eight of those in the DFT code, second variation missed by up to 0.13 meV, which was half of that crystal's measured value, and gave the wrong sign for one with a tiny anisotropy. r²SCAN has no unique form for spins that can tilt. On 60 random magnets with small cells, in the DFT code but with older PAW data and coarser k-meshes, the spin–orbit part in its multicollinear form, which we trust less, differed from the projected form's by a median of 21%, and had the other sign for 6. In the projected form, second variation came within 10% of self-consistent runs for 56 of the 58 of those that had both."}, "notes": ["The anisotropy is for 0 K, and includes the dipolar energy. We haven't tested the orbital moments against measurements.", "The remaining notes are on the crystal's structure and ground state.", "Without a U, the gap in r²SCAN+rVV10 of a compound with moments on an open d shell can be several times too narrow.", "r²SCAN+rVV10 can choose the wrong magnetic order, or give one to a crystal that really has none."], "caution": "Some of these results are doubtful; see the notes after them.", "values": {"anisotropy_constant_MJ_per_m3": -0.028, "anisotropy_energy_meV_per_magnetic_atom": -0.043, "easy_plane_at_right_angles_to": "c", "direction_is_clear_of_the_known_error": false, "orbital_moments_μB": {"spins along c": {"Mn": 0.013}, "spins along a": {"Mn": 0.018}}}, "structure": {"cell": {"a": 8.274, "c": 14.383}, "sites": [["Ba", "4a", 0, 0, 0.25], ["La", "8h", 0.1591, 0.6591, 0], ["Mn", "4b", 0, 0.5, 0.25], ["Se", "4c", 0, 0, 0], ["Se", "16l", 0.1545, 0.6545, 0.3642]], "relaxed_in": "r²SCAN+rVV10", "starting_structure": "a guess, made by putting other elements into another crystal's structure, and relaxing or resizing it with learned potentials"}, "ground_state": {"method": "r²SCAN+rVV10", "program": "dft", "energy_above_hull_meV_per_atom": 0, "magnetic_order": "antiferromagnetic"}, "notes_on_the_results": {"notes": ["In the calculated order, spins are opposed in all of the Mn–Mn pairs at 5.85 Å and in all at 7.19 Å. The real crystal's pattern can be another.", "Spin–orbit coupling is added to the collinear state by second variation. In r²SCAN the spin moments within atomic spheres are Mn ±4.10 μB. Without spin–orbit coupling, and on a rough k-mesh, the gap is about 1.4 eV.", "The spins come out lying in the plane at right angles to c. Along c they cost 0.043 meV per magnetic atom more, so K = −0.0282 MJ/m³, to within about 0.0266 from the k-points and their smearing. K is too near its error, so which direction is easier isn't settled.", "In meV per magnetic atom, the energy along a less that along c is made of −0.051 from spin–orbit coupling in second variation and +0.008 from the dipolar fields between the atoms (without a sample's shape). Half the change in each element's spin–orbit energy is Ba +0.006, La +0.032, Mn +0.019, Se −0.107. That splits what two elements cause together equally between them, and would add up to the first part if second order were exact.", "Orbital moments are means over a site's atoms, projected on orthogonalised (Löwdin) atomic orbitals, in second variation, and positive where parallel to the atom's spin.", "The dipolar part is summed over the spin density of the run without spin–orbit coupling. It leaves out each atom's field on itself, taking an atom to be all the points that lie nearest to it. With touching spheres as the atoms, it would be +0.002 meV per magnetic atom, in place of +0.008.", "In its projected form, r²SCAN sees the spin density only along the direction that is being tested, so a tilt of the spins away from that direction has no exchange field.", "The finest k-mesh has 216 points, with a smearing of 0.05 eV. The directions are compared by their free energies at that smearing. The PAW data and the cutoff, of 528 eV, are the defaults of the DFT code."]}, "run_times": {"this_property": ["r²SCAN single point (18 atoms, 3×3×3 k-mesh, spin-polarised): 90 s on 8 vCPUs (Intel Xeon).", "NumPy and SciPy, dipolar sum over the spin density: 21 s on 8 vCPUs (Intel Xeon).", "r²SCAN single point with force-theorem magnetic anisotropy, continued from the converged state (18 atoms, 3×3×3 k-mesh, 6×6×6 k-mesh for the non-self-consistent bands, spin-polarised): 3.3 min on 8 vCPUs (Intel Xeon).", "Together these used 41 vCPU-minutes."]}}